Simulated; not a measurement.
{"formula": "Bi2S3", "space_group": "Pnma", "property": "lattice thermal conductivity", "of": {"temperature_K": 300}, "method": {"name": "the phonons' Boltzmann equation with three-phonon, four-phonon and isotope scattering, and wave-like tunnelling between branches, on forces from r²SCAN+rVV10", "program": "Our DFT code, phono3py 4.13 and FourPhonon 1.3, with our own scripts for the force constants", "known_error": "In our test of r²SCAN+rVV10 near 300 K on 14 crystals of layers or chains, and none of molecules, it was typically a factor of 1.4 from the measured value, and mostly too high."}, "notes": ["The conductivity is a mean over directions, for the perfect lattice as it is at 0 K, whether or not that survives to this temperature.", "The force constants were fitted to the forces in 70 randomly displaced supercells, with Born charges found by perturbation theory in our DFT code with r²SCAN.", "The strongest bonds set the cubic forces' share, which says little of a loosely held atom.", "The carriers' medians are weighted by the heat that each mode carries, and that of the free path needn't be the product of the other two. These medians follow whichever modes still carry the heat, so more scattering can raise them.", "Branches are counted from the lowest at each wavevector.", "The phonons' mesh has 325 wavevectors, and a listed mode's share of the heat is that of all its equivalent wavevectors together. The modes nearest Γ also stand for the longer waves that the mesh misses, so their shares, and those of the lowest frequencies, depend on the mesh.", "Tunnelling between branches is in the conductivity, and is left out of the shares of the heat and of the medians. Tunnelling isn't calculated again for any figure in grains, with one isotope or without four-phonon scattering.", "The grains' walls are taken to scatter every phonon.", "Wavevectors q are in the reciprocal axes of the conventional cell.", "The vibrations are calculated without spin–orbit coupling, which can shift them with such heavy atoms.", "The remaining notes are on the crystal's structure and ground state.", "Without spin–orbit coupling, the gap in r²SCAN+rVV10 of a compound of Pb, Bi or Po can be far wider than the real one, as it is in PbTe and Bi₂Te₃.", "With spin–orbit coupling a gap in r²SCAN+rVV10 is usually too narrow, so it needn't be nearer the real one than the gap without."], "caution": "Some of these results are doubtful; see the notes after them.", "values": {"conductivity_W_per_m_K": 1.4, "conductivity_by_axis_W_per_m_K": {"a": null, "b": 2.3, "c": null}, "isotopically_pure_conductivity_W_per_m_K": 1.4, "conductivity_in_100_nm_grains_W_per_m_K": 1.1, "lattice_thermal_diffusivity_mm2_per_s": 0.88, "isochoric_heat_capacity_MJ_per_m3_K": 1.56, "heat_carriers": {"median_free_path_nm": 15, "median_speed_km_per_s": 1.5, "median_lifetime_ps": 10, "percent_of_heat_capacity_that_carries_half_the_heat": 1.3}, "frequency_below_which_heat_is_carried_cm-1": {"50%": 31, "90%": 94}, "percent_of_heat_by_frequency_cm-1": {"0 to 20": 25, "20 to 40": 35, "40 to 60": 16, "60 to 80": 11, "80 to 100": 4, "100 to 120": 1, "120 to 140": 2, "140 to 160": 2, "over 160": 5}, "percent_of_heat_by_branch": {"1": 18, "2": 17, "3": 15, "4": 8, "5": 3, "6": 2, "7 to 60": 38}, "modes_that_carry_the_most_heat": [{"branch": 3, "at": "q = (0, 1/13, 0)", "equivalent_wavevectors": 2, "frequency_cm-1": 23, "speed_km_per_s": 3.5, "lifetime_ps": 40, "percent_of_heat": 4.4}, {"branch": 3, "at": "q = (1/5, 1/13, 0)", "equivalent_wavevectors": 4, "frequency_cm-1": 25, "speed_km_per_s": 3.1, "lifetime_ps": 21, "percent_of_heat": 2.9}, {"branch": 4, "at": "q = (0, 1/13, 1/5)", "equivalent_wavevectors": 4, "frequency_cm-1": 32, "speed_km_per_s": 3.3, "lifetime_ps": 14, "percent_of_heat": 2.3}, {"branch": 1, "at": "q = (0, 0, 1/5)", "equivalent_wavevectors": 2, "frequency_cm-1": 11, "speed_km_per_s": 1.9, "lifetime_ps": 78, "percent_of_heat": 2.2}, {"branch": 3, "at": "q = (0, 0, 1/5)", "equivalent_wavevectors": 2, "frequency_cm-1": 19, "speed_km_per_s": 3.1, "lifetime_ps": 28, "percent_of_heat": 2.2}, {"branch": 2, "at": "q = (1/5, 0, 0)", "equivalent_wavevectors": 2, "frequency_cm-1": 11, "speed_km_per_s": 1.7, "lifetime_ps": 91, "percent_of_heat": 2.1}, {"branch": 2, "at": "q = (1/5, 1/13, 1/5)", "equivalent_wavevectors": 8, "frequency_cm-1": 18, "speed_km_per_s": 1.6, "lifetime_ps": 27, "percent_of_heat": 1.8}, {"branch": 4, "at": "q = (1/5, 0, 1/5)", "equivalent_wavevectors": 4, "frequency_cm-1": 24, "speed_km_per_s": 2.5, "lifetime_ps": 19, "percent_of_heat": 1.7}], "heat_capacity_weighted_anharmonic_linewidth_percent_of_frequency": 4.2, "cubic_forces_at_classical_thermal_displacements_percent_of_harmonic": 18, "four_phonon_percent_of_heat_carrying_phonons_scattering": 9, "tunnelling_percent_of_conductivity": 17}, "measured": ["The measured thermal conductivity of the lattice is about 1.3 W/(m K), along b, on a highly oriented ingot (quoted by Carnevali et al., Journal of the American Chemical Society, 2023). In this crystal's measurements the axes have been renamed where needed, so that a, b and c should be those of about 11.35, 3.99 and 11.19 Å. The papers and the calculated cell may name them otherwise.", "Defects scatter too, so a real sample's value tends to lie below a perfect crystal's.", "Measured: thermal conductivity 0.61 W/(m K) (orthorhombic, polycrystal, 298 K, undoped, spark plasma sintered, fine-grained).", "Measured: thermal conductivity 0.87 W/(m K) (polycrystal, 295 K).", "Measured: thermal conductivity 0.92 W/(m K) (polycrystal, 323 K, undoped, spark plasma sintered, total).", "Measured: thermal conductivity 2 W/(m K)."], "structure": {"cell": {"a": 11.361, "b": 3.987, "c": 11.076}, "sites": [["Bi", "4c", 0.0132, 0.25, 0.1742], ["Bi", "4c", 0.3393, 0.25, 0.9672], ["S", "4c", 0.0491, 0.25, 0.6286], ["S", "4c", 0.2141, 0.25, 0.3067], ["S", "4c", 0.3784, 0.25, 0.5573]], "relaxed_in": "r²SCAN+rVV10", "starting_structure": "a measured one from the Crystallography Open Database"}, "ground_state": {"method": "r²SCAN+rVV10", "program": "our DFT code", "energy_above_hull_meV_per_atom": 0, "magnetic_order": "none"}, "notes_on_the_results": {"notes": ["The lowest value by direction isn't settled, since much of it is tunnelling between modes, which this method overestimates across weakly bound layers or chains. So only the highest counts as a value.", "The conductivity would be 9% higher without four-phonon scattering, and 1% lower in the relaxation-time approximation.", "Our own correction for the longest sound waves, which phono3py's mesh samples poorly, gives 11% of the conductivity.", "At 300 K its phonons are strongly damped. Heat then also shifts their frequencies, which is left out, and can change the value by a third or more.", "A separate calculation of its harmonic spectrum, by frozen waves, found no imaginary mode at its own wavevectors.", "The remaining notes are on the crystal's structure and ground state.", "Only estimates put some other structures of this formula higher, so one may still be lower. They rest partly on a stored DFT result in ABINIT's r²SCAN, shifted by a fit to the scale of our DFT code's r²SCAN+rVV10, and partly on a structure that a learned potential relaxed, and DFT didn't."]}, "run_times": {"this_property": ["Drawing of randomly displaced supercells: 2 s on 4 vCPUs (Intel Xeon).", "Our DFT code, r²SCAN+rVV10 single point, 74 runs: from 37 s (60 atoms, 2×2×2 k-mesh) to 3.4 min (100 atoms, 2×2×2 k-mesh) on 16 vCPUs (AMD EPYC), summing to 92 min.", "Our DFT code, r²SCAN DFPT permittivity and Born charges with their ground state (20 atoms, 32 k-points, 160-point k-mesh for the field's response in a reduced basis): 20 min on 16 vCPUs (Intel Xeon).", "phono3py and FourPhonon, phonon Boltzmann transport with three-phonon scattering and randomly sampled four-phonon processes, after a fit of force constants to given forces (20 atoms, 325 three-phonon q-points): 3.5 min on 16 vCPUs (AMD EPYC).", "Together these used 31 vCPU-hours."]}}